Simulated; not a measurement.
{"formula": "Au", "space_group": "P6_3/mmc", "property": "orbital make-up of the electronic states", "method": {"name": "r²SCAN, with Löwdin's projections of the states", "program": "our DFT code", "known_error": "In our tests on 61 crystals, our DFT code and VASP agreed within 0.05 eV on a centre and 1 point on a share nine times in ten, but another choice of orbitals often changes a share by 10 to 60% of itself, and typically moves a centre by 0.1 eV, or by 0.3 for an early metal's d and 0.7 for a metal's p."}, "notes": ["Our DFT code projects the states on free atoms' orbitals, made orthogonal by Löwdin's method, and our own script averages over energy, so counts and shares are approximate.", "A shell's centre is the mean energy of the middle 80% of its filled states, over all its element's atoms, and its marks are the means around their 10% and 90% points. Its count includes its share of the bonds, so a formally empty shell has one too.", "Energies are from the Fermi level, and states are counted down to −12 eV. A shell may have gaps between its marks, so its centre is a mean and needn't be a level. Weight in a distant band can pull a mark far out, and the centre too.", "Densities of states are of both spins, and are converged to about 5%, except beside narrow peaks and in dips. Those at the Fermi level are averaged over about 0.1 eV, so beside a steep edge they take in its tail.", "These states are calculated without spin–orbit coupling, which would split Au 5d."], "caution": "Some of these results are doubtful; see the notes after them.", "structure": {"cell": {"a": 2.894, "c": 9.681}, "sites": [["Au", "2a", 0, 0, 0], ["Au", "2c", "1/3", "2/3", 0.25]], "relaxed_in": "r²SCAN", "starting_structure": "a calculated one from the Open Quantum Materials Database"}, "values": {"filled_shells": {"Au 5d": {"electrons_per_atom": 9.8, "centre_eV": -4.26, "lower_mark_eV": -6.4, "upper_mark_eV": -2.3}}, "states_at_the_fermi_level_per_eV_per_atom": 0.27, "mean_states_per_eV_per_atom_in_ranges_from_the_fermi_level": {"−1.5 to 0 eV": 0.27, "−0.3 to 0 eV": 0.28, "0 to 0.3 eV": 0.28, "0 to 1.5 eV": 0.27}, "shares_at_the_fermi_level_percent": {"Au 5d": 31, "the rest": 69}, "states_at_the_fermi_level_per_eV_per_atom_of_its_element": {"Au 5d": 0.085}}, "ground_state": {"method": "r²SCAN", "program": "our DFT code", "energy_above_hull_meV_per_atom": 0, "magnetic_order": "none"}, "notes_on_the_results": {"notes": ["Within 1.5 eV of the Fermi level the density of states, per eV and atom and averaged over about 0.1 eV, is highest (0.28) at +0.40 eV. Within 1.5 eV of the Fermi level it is lowest (0.26) at +0.85 eV.", "The rest of the states lies in shells that aren't named, such as most elements' outer s, or in no orbital, as between the atoms. At the Fermi level it is so large that the named shells are a poor description. Most metals' empty p shells aren't projected on, so their neighbours' counts and shares take in part of that weight."]}, "run_times": {"this_property": ["Our DFT code, r²SCAN single point with density of states (4 atoms, 784 k-points, 4,732-point k-mesh for the density of states): 14 s on 4 vCPUs (AMD EPYC)."]}}